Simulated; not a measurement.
{"formula": "Cu5MgCl12", "space_group": "C2/m", "property": "orbital make-up of the electronic states", "method": {"name": "r²SCAN+U+rVV10 (U = 3 eV on Cu), with Löwdin's projections of the states", "program": "our DFT code", "known_error": "In our tests on eleven compounds of Cr to Ni, VASP's U, which acts on other orbitals than our DFT code's, gave the d states 1 to 9 points more of the valence edge, in one made the lowest empty state another band's, and moved the d states' centre up by up to 0.4 eV and the anion's p down by up to 0.6 in the five where those were compared, while another choice of orbitals often changes a share by 10 to 60% of itself."}, "notes": ["Our DFT code projects the states on free atoms' orbitals, made orthogonal by Löwdin's method, and our own script averages over energy, so counts and shares are approximate.", "A shell's centre is the mean energy of the middle 80% of its filled states, over all its element's atoms, and its marks are the means around their 10% and 90% points. Its count includes its share of the bonds, so a formally empty shell has one too.", "Energies are from the valence-band top, and states are counted down to −12 eV, or −17 for Cl 3p. A shell may have gaps between its marks, so its centre is a mean and needn't be a level. Weight in a distant band can pull a mark far out, and the centre too.", "The U lowers the filled states of the shell that it acts on and raises the empty ones, so these figures depend on its size.", "The shares of the highest filled and the lowest empty state are means over any states that are degenerate with them. Those within 0.3 eV can differ, since a flatter band nearby can outweigh that state.", "The rest of the states lies in shells that aren't named, such as most elements' outer s, or in no orbital, as between the atoms. Most metals' empty p shells aren't projected on, so their neighbours' counts and shares take in part of that weight.", "The remaining notes are on the crystal's structure and ground state.", "In our tests on five chlorides and bromides, the gap in r²SCAN with a U was up to 1.5 eV too narrow.", "r²SCAN+U+rVV10 can choose the wrong magnetic order, or give one to a crystal that really has none."], "caution": "The crystal's structure or ground state is in some doubt; see the notes after the results.", "values": {"filled_shells": {"Cu 3d": {"electrons_per_atom": 9.3, "centre_eV": -3.3, "lower_mark_eV": -5.0, "upper_mark_eV": -1.5}, "Cl 3p": {"electrons_per_atom": 5.5, "centre_eV": -2.11, "lower_mark_eV": -4.3, "upper_mark_eV": -0.4}}, "shares_within_0.3_eV_of_the_valence_band_top_percent": {"Cl 3p": 83, "Cu 3d": 16, "the rest": 1}, "shares_within_0.3_eV_of_the_conduction_band_bottom_percent": {"Cu 3d": 54, "Cl 3p": 43, "the rest": 2}, "shares_of_the_highest_filled_state_percent": {"Cl 3p": 84, "Cu 3d": 16, "the rest": 1}, "shares_of_the_lowest_empty_state_percent": {"Cu 3d": 58, "Cl 3p": 39, "the rest": 3}}, "structure": {"cell": {"a": 6.601, "b": 10.027, "c": 11.81, "beta": 102.93}, "sites": [["Cu", "2a", 0, 0, 0], ["Cu", "4g", 0, 0.3329, 0], ["Cu", "4h", 0, 0.1678, 0.5], ["Mg", "2d", 0, 0.5, 0.5], ["Cl", "4i", 0.1009, 0, 0.3897], ["Cl", "4i", 0.3338, 0, 0.8815], ["Cl", "8j", 0.0816, 0.3249, 0.3774], ["Cl", "8j", 0.1678, 0.1666, 0.1174]], "relaxed_in": "r²SCAN+U+rVV10 (U = 3 eV on Cu)", "starting_structure": "a calculated one from the Alexandria database"}, "ground_state": {"method": "r²SCAN+U+rVV10", "program": "our DFT code", "energy_above_hull_meV_per_atom": 13, "magnetic_order": "antiferromagnetic"}, "notes_on_the_results": {"notes": ["The remaining notes are on the crystal's structure and ground state.", "The electrons with a U may settle in several states, and this is the lowest that a search found in this cell."]}, "run_times": {"this_property": ["Our DFT code, r²SCAN+U+rVV10 single point with density of states (36 atoms, 45 k-points, 250-point k-mesh for the density of states, spin-polarised): 6.5 min on 16 vCPUs (Intel Xeon)."]}}